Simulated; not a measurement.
{"formula": "Sc10RuAl3", "space_group": "P6_3/mmc", "property": "relaxed structure and formation energy", "method": {"name": "r²SCAN", "program": "dft", "known_error": "On alloys and other crystals with few anions or none in our tests, it missed measured formation enthalpies by 0.05 eV per atom and volumes by 1.5% on average. Its competing phases and elements may have used any of our builds. Put on one zero, their energies agreed within 0.13 meV per atom in nine of ten, but about one magnetic run in fifty ended in another state."}, "notes": ["A learned potential took the relaxation's first steps, and DFT finished it. No distortion of lower symmetry was looked for, except any that an order of spins or orbitals brings, so the crystal may be unstable against one.", "The hull is built from a list of measured and predicted phases of these elements, in the same method. Most of those were relaxed by a learned potential and then loosely by DFT, which in a few left the potential's cell as it was.", "In our tests the cohesive energies of 22 transition metals missed by 0.4 eV per atom on average, and a compound carries its elements' errors in proportion.", "The states at the Fermi level are averaged over about 0.1 eV.", "A label such as Sc1 counts that element's sites, in the structure's order.", "The formation energy is relative to hcp Sc (ferromagnetic in r²SCAN, unlike the real metal; the moments lower that metal by about 40 meV per Sc atom), hcp Ru and fcc Al.", "Our list of phases has no other structure of this formula, so none was compared."], "structure": {"cell": {"a": 8.895, "c": 8.924}, "sites": [["Sc", "2a", 0, 0, 0], ["Sc", "6h", 0.5398, 0.0796, 0.25], ["Sc", "12k", 0.2076, 0.4152, 0.0576], ["Ru", "2c", "1/3", "2/3", 0.25], ["Al", "6h", 0.8868, 0.7736, 0.25]], "relaxed_in": "r²SCAN", "before_relaxation": {"source": "a guess, made by putting other elements into another crystal's structure, and relaxing or resizing it with learned potentials", "space_group": "P6_3/mmc", "cell": {"a": 8.877, "c": 8.954}, "sites": [["Sc", "2a", 0, 0, 0], ["Sc", "6h", 0.5416, 0.0832, 0.25], ["Sc", "12k", 0.2075, 0.415, 0.0577], ["Ru", "2c", "1/3", "2/3", 0.25], ["Al", "6h", 0.8856, 0.7712, 0.25]]}}, "values": {"formation_energy_eV_per_atom": -0.351, "energy_above_hull_meV_per_atom": 6, "cohesive_energy_eV_per_atom": 4.45, "band_gap_eV": 0.0, "states_at_fermi_level_per_eV_per_atom": 0.73, "unenhanced_sommerfeld_coefficient_mJ_per_K2_per_mol_of_atoms": 1.73, "density_g_per_cm3": 3.43, "volume_Å3_per_atom": 21.84, "magnetic_order": "none", "dimensions_of_bonding": 3, "is_polar": false, "nearest_neighbours_Å": {"Sc–Ru": 2.59, "Sc–Al": 2.83}, "neighbours": {"Sc1": "6 Al at 2.83 Å and 6 Sc at 3.24 Å [icosahedron]", "Sc2": "2 Al at 2.95 Å, 1 Ru at 3.18 Å and 10 Sc (4 at 3.26, 4 at 3.36 and 2 at 3.39 Å)", "Sc3": "1 Ru at 2.59 Å, 3 Al (1 at 3.11 and 2 at 3.26 Å) and 10 Sc at 3.24 to 3.43 Å", "Ru": "9 Sc (6 at 2.59 and 3 at 3.18 Å)", "Al": "10 Sc at 2.83 to 3.26 Å and 2 Al at 3.02 Å [icosahedron]"}, "lowest_mixture_of_other_formulas": [{"formula": "Sc3Al", "space_group": "P6_3/mmc", "share_of_atoms": 0.571, "formation_energy_eV_per_atom": -0.295, "structure_is_from": "the Materials Project"}, {"formula": "Sc2Al", "space_group": "P6_3/mmc", "share_of_atoms": 0.214, "formation_energy_eV_per_atom": -0.376, "structure_is_from": "the Materials Project"}, {"formula": "Sc2Ru", "space_group": "I4/mmm", "share_of_atoms": 0.214, "formation_energy_eV_per_atom": -0.506, "structure_is_from": "OQMD"}], "energy_above_that_mixture_meV_per_atom": 6}, "notes_on_the_results": {"notes": ["The relaxed crystal is itself among the listed phases, one built by analogy with a form of Y₁₀RuAl₃.", "No lower state came from starting with parallel or opposed spins."]}, "run_times": {"relaxation_and_ground_state": ["The learned potential PET-MAD, first guess at the structure, which DFT may not use (28 atoms): 10 s on 4 vCPUs (Intel Xeon).", "r²SCAN single point, 2 runs (28 atoms): 25 s (4×4×4 k-mesh, light settings) and 41 s (3×3×3 k-mesh, spin-polarised) on 4 vCPUs (AMD EPYC).", "r²SCAN single point, 11 runs: from 14 s (28 atoms, 4×4×4 k-mesh, spin-polarised, light settings) to 1.9 min (56 atoms, 32 k-points, spin-polarised, light settings) on 16 vCPUs, summing to 8.7 min.", "r²SCAN relaxation (28 atoms, 5×5×5 k-mesh, 5 steps): 22 s on 16 vCPUs (AMD EPYC).", "r²SCAN single point with band energies (28 atoms, 5×5×5 k-mesh, bands at 58 k-points): 32 s on 16 vCPUs (AMD EPYC).", "Together these used 2.7 vCPU-hours."]}}